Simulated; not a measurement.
{"kind": "a ferroelectric domain wall's energy and its barrier to moving", "material": "ZnO", "phase": "wurtzite (P6₃mc), whose non-polar parent has flat hexagonal layers. That phase is assumed, and needn't be the stable one, nor switch in practice", "condition": "a bulk crystal strained across its polar axis, by +1% in both directions, with c relaxed, as in a film", "wall": "180° wall on (11-20), the armchair inversion boundary", "method": "Plane-wave PAW DFT at 0 K, with no applied field and no zero-point energy, in our DFT code, whose builds are named with the runs below. The main method is r²SCAN+rVV10, on whose forces the structures were relaxed. The periodic cell has 60 sites and two walls, and is 24 Å long. Its first two vectors are the single domain's, and its third was free, under that domain's own stress, so that the energies are enthalpies. The two domains were joined at a plane and relaxed, from 3 starts. The learned potential PET-MAD then relaxed 15 shaken or shifted copies of one wall, and found no other low form that passed our tests. The step is a climbing elastic band of 7 images, on which one wall moves by 1.63 Å to its next like place, everywhere at once. PET-MAD relaxed 4 starting paths, and DFT 2 of them, with steps that the potential proposed. All that was done again in r²SCAN and PBEsol, each from its own relaxed crystal. The values in LDA and HSE06 are single points on the main method's structures, stretched to each one's own lattice, which tend to agree better than separate relaxations would. Our DFT code's energies are on a 4×4×1 k-mesh through Γ, where the relaxations had it shifted, at a cutoff of 540 eV (510 in HSE06). Its search for lower electronic states was on for each of those points, which were closed shells, without spin. A real wall moves far more easily, by small nuclei and with the help of heat.", "numerical_checks": "In a few early wurtzites and PbTiO₃, VASP's wall energies and barriers on the same structures lay within 3% of these. In 19 walls a search three times as wide changed no energy by over 0.1%, and lowered no barrier by over 3.4 mJ/m² (7%). In short cells of 17 wurtzites and PbTiO₃ the RPA's wall energies lay 3 to 14% over r²SCAN's, and its barriers within 9%. In AgI, CuI and CuBr its energies were 25 to 290% higher, and its barriers up to 41%. In nine fluorites its energies lay within 3%, but for the Pbca wall's, which were about 10 mJ/m² (35 to 71%) lower, and its barriers were up to 54% higher. In longer cells GaN's values moved by under 1%, and the energy and barrier of PbTiO₃'s 90° wall by 1.5 and 11%.", "series": ["The 180° wall on (11-20), the armchair inversion boundary, in bulk ZnO that is strained across its polar axis, changing the biaxial strain"], "lab_check": "No measured barrier or binding energy was found, nor any directly measured wall energy, so those are unchecked. The main method met five of six marks on walls' structure and gap, which were set beforehand. At GaN's (10-10) wall one domain's Ga layers lie 7.5 pm along c from the other's N layers, against a measured 8 ± 1 (7% less), and the wall expands by 4.7 pm, against 0 ± 4, which is the miss (1.7% of the planes' spacing; Labat et al., doi:10.1021/acsnano.5b03857). That plane is lower than (11-20), as is seen. The gap there is unchanged within 0.4%, where luminescence suggests a fall of 0.55% (arXiv:1607.04036). That met its mark only barely, so small changes of a gap shouldn't be trusted. In GaN with 31% Sc, the steps between facing columns are 2% larger for the metals, and 15% smaller for N, than those imaged in a film that its authors modelled at that share (arXiv:2312.08645).", "wall_energy_mJ_per_m2": {"r²SCAN+rVV10": 196.7, "r²SCAN": 179.1, "PBEsol": 172.9, "LDA": 200.7, "HSE06": 157.2}, "barrier_to_one_step_mJ_per_m2": {"r²SCAN+rVV10": 115.6, "r²SCAN": 114.9, "PBEsol": 114.1, "LDA": 126.2, "HSE06": 115.9}, "agreement": "The methods agree on the sign of the wall's energy, and span 22% of the largest value. The methods agree on the sign of the barrier, and span 10% of the largest value.", "frame": "The wall lies in the xy plane, with the domain A above it and B below, and a step moves it upwards, so that B grows. From the non-polar parent, A's cations are shifted against its anions towards +x, and B's towards −x, and at a 90° wall both towards +z as well. A row is a line of atoms along x.", "in_r²SCAN+rVV10": {"single_domain": {"lattice_Å": {"a": 3.258, "c": 5.139}, "tensile_stress_GPa": {"a": 2.2, "c": 0.0}, "change_of_polarisation_as_the_wall_passes_by_Berry_phases_µC_per_cm2": 161.4}, "expansion_across_the_wall_pm": 7, "offset_of_A's_cation_lattice_from_B's_along_x_and_y_pm": [66, 0], "rows_across_the_wall": {"columns": "element, height above the wall (Å), shift along x (Å) from the middle of its three anions in the basal plane and the two along c", "rows": ["Zn -5.7 -0.590", "Zn -5.7 -0.590", "Zn -4.1 -0.591", "Zn -4.1 -0.591", "Zn -2.4 -0.585", "Zn -2.4 -0.585", "Zn -0.8 -0.439", "Zn -0.8 -0.439", "Zn 0.8 0.439", "Zn 0.8 0.439", "Zn 2.4 0.585", "Zn 2.4 0.585", "Zn 4.1 0.591", "Zn 4.1 0.591", "Zn 5.7 0.590", "Zn 5.7 0.590"]}, "bonds_and_charges": {"about": "An ion's neighbours are the counter-ions within 1.27 times the mean of its three shortest bonds.", "in_a_domain": {"Zn": {"ions_by_number_of_neighbours": {"4": 2}, "shortest_mean_longest_bond_Å": [1.971, 1.974, 1.98], "least_and_most_Bader_charge": [1.29, 1.29]}, "O": {"least_and_most_Bader_charge": [-1.29, -1.29]}}, "within_2.9_Å_of_the_wall": {"Zn": {"ions_by_number_of_neighbours": {"4": 8}, "shortest_mean_longest_bond_Å": [1.94, 1.973, 2.037], "least_and_most_Bader_charge": [1.29, 1.29]}, "O": {"least_and_most_Bader_charge": [-1.29, -1.29]}}, "the_same_at_the_top_of_the_step": {"Zn": {"ions_by_number_of_neighbours": {"4": 6}, "shortest_mean_longest_bond_Å": [1.927, 1.988, 2.418], "least_and_most_Bader_charge": [1.28, 1.3]}, "O": {"least_and_most_Bader_charge": [-1.3, -1.29]}}}, "step": {"wall's_area_in_the_cell_Å2": 29.0, "images'_energies_meV": [0, 78, 180, 209, 196, 209, 180, 78, 0], "share_of_the_step's_dipole_by_formal_charges": [0.0, 0.13, 0.26, 0.36, 0.5, 0.64, 0.74, 0.87, 1.0], "furthest_move": "Zn, by 0.58 Å", "order": "The cell's 2 moving rows go one after another.", "field_that_would_tilt_every_image_below_the_start_to_first_order_MV_per_cm": 15.0}}, "in_r²SCAN": {"lattice_Å": {"a": 3.268, "c": 5.156}, "tensile_stress_GPa": {"a": 2.2, "c": 0.0}, "change_of_polarisation_as_the_wall_passes_by_Berry_phases_µC_per_cm2": 160.7}, "in_PBEsol": {"lattice_Å": {"a": 3.262, "c": 5.159}, "tensile_stress_GPa": {"a": 2.1, "c": 0.0}, "change_of_polarisation_as_the_wall_passes_by_Berry_phases_µC_per_cm2": 162.2}, "band_edges": {"about": "On the k-mesh, with the potentials lined up in the middles of the domains.", "r²SCAN+rVV10": {"gap_of_a_single_domain_eV": 1.222, "gap_of_the_cell_with_walls_eV": 1.219, "shifts_of_its_valence_and_conduction_edges_eV": [0.03, 0.02]}, "HSE06": {"gap_of_a_single_domain_eV": 2.523, "gap_of_the_cell_with_walls_eV": 2.529, "shifts_of_its_valence_and_conduction_edges_eV": [0.02, 0.03]}}, "structure_in_r²SCAN+rVV10": {"about": "The atoms within 5.5 Å of the plane where the domains were joined, in Å.", "cell": [[5.139, 0.0, 0.0], [0.0, 5.643, 0.0], [-0.001, 2.822, 24.58]], "atoms": ["Zn -0.333 1.791 -4.106", "Zn 2.236 3.666 -4.106", "O 0.257 3.671 -4.104", "O 2.827 1.786 -4.104", "Zn -0.329 4.612 -2.471", "Zn 2.240 0.845 -2.471", "O 0.260 0.847 -2.478", "O 2.830 4.610 -2.478", "Zn -0.292 1.804 -0.864", "Zn 2.278 3.653 -0.864", "O 0.241 3.670 -0.853", "O 2.811 1.787 -0.853", "Zn 0.284 4.626 0.872", "Zn 2.853 0.831 0.872", "O -0.249 0.848 0.862", "O 2.320 4.609 0.862", "Zn 0.321 1.791 2.479", "Zn 2.891 3.666 2.479", "O -0.268 3.669 2.486", "O 2.301 1.788 2.486", "Zn 0.325 4.612 4.115", "Zn 2.895 0.845 4.115", "O -0.265 0.849 4.112", "O 2.304 4.608 4.112"]}, "run_times": ["r²SCAN+rVV10 relaxation of the unit cell in our DFT code, with starts or steps proposed by the learned potential PET-MAD, and its Berry phases, 2 runs (4 atoms): 22 s each on 8 vCPUs (AMD EPYC).", "r²SCAN+rVV10 relaxations and elastic bands of a clean wall in our DFT code, with starts or steps proposed by the learned potential PET-MAD (60 atoms): 1,067 s on 8 vCPUs (AMD EPYC).", "r²SCAN+rVV10 single points in our DFT code, with a search for lower electronic states (60 atoms): 126 s on 8 vCPUs (AMD EPYC).", "LDA relaxation of the unit cell in our DFT code, with starts or steps proposed by the learned potential PET-MAD, and its Berry phases, 2 runs (4 atoms): 22 to 29 s each on 8 vCPUs (AMD EPYC).", "LDA single points in our DFT code, with a search for lower electronic states (60 atoms): 48 s on 8 vCPUs (AMD EPYC).", "HSE06 relaxation of the unit cell in our DFT code, with starts or steps proposed by the learned potential PET-MAD, 2 runs (4 atoms): 25 to 34 s each on 8 vCPUs (AMD EPYC).", "HSE06 single points in our DFT code, with a search for lower electronic states (60 atoms): 35 s on one H200.", "r²SCAN relaxation of the unit cell in our DFT code, with starts or steps proposed by the learned potential PET-MAD, and its Berry phases, 2 runs (4 atoms): 21 to 23 s each on 8 vCPUs (AMD EPYC).", "r²SCAN relaxations and elastic bands of a clean wall in our DFT code, with starts or steps proposed by the learned potential PET-MAD (60 atoms): 814 s on 8 vCPUs (AMD EPYC).", "r²SCAN single points in our DFT code, with a search for lower electronic states (60 atoms): 63 s on 8 vCPUs (AMD EPYC).", "PBEsol relaxation of the unit cell in our DFT code, with starts or steps proposed by the learned potential PET-MAD, and its Berry phases, 2 runs (4 atoms): 19 to 26 s each on 8 vCPUs (AMD EPYC).", "PBEsol relaxations and elastic bands of a clean wall in our DFT code, with starts or steps proposed by the learned potential PET-MAD (60 atoms): 630 s on 8 vCPUs (AMD EPYC).", "PBEsol single points in our DFT code, with a search for lower electronic states (60 atoms): 88 s on 8 vCPUs (AMD EPYC)."]}